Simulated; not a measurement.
{"formula": "IrF4", "space_group": "P2_12_12_1", "property": "orbital make-up of the electronic states", "method": {"name": "r²SCAN, with Löwdin's projections of the states", "program": "our DFT code", "known_error": "In our tests on 61 crystals, our DFT code and VASP agreed within 0.05 eV on a centre and 1 point on a share nine times in ten, but another choice of orbitals often changes a share by 10 to 60% of itself, and typically moves a centre by 0.1 eV, or by 0.3 for an early metal's d and 0.7 for a metal's p."}, "notes": ["Our DFT code projects the states on free atoms' orbitals, made orthogonal by Löwdin's method, and our own script averages over energy, so counts and shares are approximate.", "A shell's centre is the mean energy of the middle 80% of its filled states, over all its element's atoms, and its marks are the means around their 10% and 90% points. Its count includes its share of the bonds, so a formally empty shell has one too.", "What a shell has below the lowest energy that is counted, as in the 2s bands of N, O and F, is left out, so its count can be short.", "Energies are from the valence-band top, and states are counted down to −12 eV. A shell may have gaps between its marks, so its centre is a mean and needn't be a level. Weight in a distant band can pull a mark far out, and the centre too.", "The shares of the highest filled and the lowest empty state are means over any states that are degenerate with them. Those within 0.3 eV can differ, since a flatter band nearby can outweigh that state.", "The rest of the states lies in shells that aren't named, such as most elements' outer s, or in no orbital, as between the atoms. Most metals' empty p shells aren't projected on, so their neighbours' counts and shares take in part of that weight.", "These states are calculated without spin–orbit coupling, which would split Ir 5d.", "The remaining notes are on the crystal's structure and ground state.", "With spin–orbit coupling a gap in r²SCAN is usually too narrow, so it needn't be nearer the real one than the gap without.", "The magnetic orders were compared without spin–orbit coupling, which is strong on Ir, and can change which is lowest.", "r²SCAN can choose the wrong magnetic order, or give one to a crystal that really has none."], "caution": "The crystal's structure or ground state is in some doubt; see the notes after the results.", "structure": {"cell": {"a": 4.98, "b": 5.502, "c": 9.152}, "sites": [["Ir", "4a", 0.1624, 0.1284, 0.1216], ["F", "4a", 0.0319, 0.8622, 0.7376], ["F", "4a", 0.0278, 0.8362, 0.2305], ["F", "4a", 0.1804, 0.0844, 0.49], ["F", "4a", 0.1784, 0.6104, 0.4982]], "relaxed_in": "r²SCAN", "starting_structure": "a calculated one from the Open Quantum Materials Database"}, "values": {"filled_shells": {"Ir 5d": {"electrons_per_atom": 6.5, "centre_eV": -3.21, "lower_mark_eV": -7.6, "upper_mark_eV": -0.2}, "F 2p": {"electrons_per_atom": 5.5, "centre_eV": -4.75, "lower_mark_eV": -7.5, "upper_mark_eV": -2.1}}, "shares_within_0.3_eV_of_the_valence_band_top_percent": {"Ir 5d": 64, "F 2p": 34, "the rest": 1}, "shares_within_0.3_eV_of_the_conduction_band_bottom_percent": {"Ir 5d": 66, "F 2p": 33, "the rest": 1}, "shares_of_the_highest_filled_state_percent": {"Ir 5d": 66, "F 2p": 32, "the rest": 2}, "shares_of_the_lowest_empty_state_percent": {"Ir 5d": 69, "F 2p": 30, "the rest": 1}, "other_spins_edge_below_the_valence_band_top_eV": 0.2, "other_spins_edge_above_the_conduction_band_bottom_eV": 1.3, "top_and_bottom_have_opposite_spins": false}, "ground_state": {"method": "r²SCAN", "program": "our DFT code", "energy_above_hull_meV_per_atom": 19, "magnetic_order": "ferromagnetic"}, "notes_on_the_results": {"notes": ["The remaining notes are on the crystal's structure and ground state.", "Another structure of this formula, one from the Materials Project in space group Fdd2, lies 19 meV per atom below the crystal.", "Without a U, the gap in r²SCAN of a compound with moments on an open d shell can be several times too narrow."]}, "run_times": {"this_property": ["Our DFT code, r²SCAN single point with density of states (20 atoms, 144 k-points, 660-point k-mesh for the density of states, spin-polarised): 2.1 min on 16 vCPUs (AMD EPYC)."]}}